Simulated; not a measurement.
{"formula": "Mn3Pd3Pt2", "space_group": "Cmmm", "property": "magnetocrystalline anisotropy and orbital moments", "method": {"name": "r²SCAN with spin–orbit coupling, in the projected form, by second variation, summed by tetrahedra", "program": "dft", "known_error": "On 20 ferromagnetic metals in our tests, given their measured structures and orders, it had the measured easy direction for 16 and the anisotropy constant within a factor of two for 10, but another order can reverse its sign. r²SCAN has no unique form for spins that can tilt. On 60 random magnets with small cells, in the DFT code but with smearing, older PAW data and coarser k-meshes, the spin–orbit part in its multicollinear form, which we trust less, differed from the projected form's by a median of 21%, and had the other sign for 6. In the projected form, second variation came within 10% of self-consistent runs for 56 of the 58 of those that had both."}, "notes": ["The anisotropy field is 2K/M, the magnetic hardness is √(K/μ₀M²), and the bound on the energy product is for a coercivity as large as that field.", "With so heavy an element, second variation can be a third off a self-consistent result.", "The anisotropy is for 0 K, and includes the dipolar energy. We haven't tested the orbital moments against measurements.", "The remaining notes are on the crystal's structure and ground state.", "r²SCAN can give a metal moments that are too large, or that the real one lacks, and can choose the wrong order.", "r²SCAN's large moments on Mn made several metals' volumes over 5% too large in our tests."], "structure": {"cell": {"a": 7.539, "b": 7.908, "c": 3.972}, "sites": [["Mn", "2a", 0, 0, 0], ["Mn", "4j", 0, 0.2642, 0.5], ["Pd", "2b", 0.5, 0, 0], ["Pd", "4e", 0.25, 0.25, 0], ["Pt", "4h", 0.2346, 0, 0.5]], "relaxed_in": "r²SCAN", "starting_structure": "a calculated one from the Open Quantum Materials Database"}, "values": {"anisotropy_constant_MJ_per_m3": 2.05, "anisotropy_energy_meV_per_magnetic_atom": 0.51, "easy_axis": "c", "hard_axis": "b", "direction_is_clear_of_the_k_point_error": true, "anisotropy_field_T": 12, "magnetic_hardness_parameter": 3.84, "bound_on_the_energy_product_kJ_per_m3": 35, "spin_magnetisation_T": 0.42, "orbital_moments_μB": {"spins along c": {"Mn1": 0.024, "Mn2": 0.016, "Pd1": -0.005, "Pt": -0.004}, "spins along a": {"Mn1": 0.028, "Mn2": 0.017, "Pd1": 0.004, "Pt": 0.006}}}, "ground_state": {"method": "r²SCAN", "program": "dft", "energy_above_hull_meV_per_atom": 6, "magnetic_order": "ferrimagnetic"}, "notes_on_the_results": {"notes": ["In the calculated order, spins are opposed in all of the Mn1–Mn2 pairs at 2.88 Å and in none of the Mn2–Mn2 pairs at 3.73 Å. An element's sites are numbered as they come in the structure. The real crystal's pattern can be another.", "Spin–orbit coupling is added to the collinear state by second variation. In r²SCAN the spin moments within atomic spheres are Mn1 −4.07, Mn2 4.11, Pd1 0.11, Pt 0.04 μB.", "The easiest direction is c. Spins along a cost 0.51 meV per magnetic atom more, and along b, the hardest, 0.81. The barrier between the first two is K = 2.05 MJ/m³, to within about 0.13 from the k-points and how they are summed.", "In meV per magnetic atom, the energy along a less that along c is made of +0.56 from spin–orbit coupling in second variation with smearing, +0.00 from removing the smearing and −0.05 from the dipolar fields between the atoms (without a sample's shape). Half the change in each element's spin–orbit energy is Mn +0.25, Pd +0.39, Pt −0.07. That splits what two elements cause together equally between them, and would add up to the first part if second order were exact.", "Orbital moments are means over a site's atoms, projected on orthogonalised (Löwdin) atomic orbitals, in second variation, and positive where parallel to the atom's spin.", "The dipolar part is summed over the spin density of the run without spin–orbit coupling. It leaves out each atom's field on itself, taking an atom to be all the points that lie nearest to it.", "In its projected form, r²SCAN sees the spin density only along the direction that is being tested, so a tilt of the spins away from that direction has no exchange field.", "The finest k-mesh has 3,456 points. The directions' energies are summed on it by tetrahedra, which have no smearing but converge more slowly with the k-mesh. The density, the spin and orbital moments and the elements' shares have a Gaussian smearing of 0.1 eV. The PAW data and the cutoff, of 627 eV, are the defaults of the DFT code."]}, "run_times": {"this_property": ["r²SCAN single point (8 atoms, 432 k-points, spin-polarised): 70 s on 4 vCPUs (Intel Xeon).", "NumPy and SciPy, dipolar sum over the spin density: 7 s on 4 vCPUs (Intel Xeon).", "r²SCAN single point with force-theorem magnetic anisotropy, continued from the converged state (8 atoms, 432 k-points, 3,456-point k-mesh for the non-self-consistent bands, spin-polarised): 12 min on 4 vCPUs (Intel Xeon).", "Together these used 53 vCPU-minutes."]}}